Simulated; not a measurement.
{"formula": "V8Mn2Fe", "space_group": "C2/m", "property": "magnetocrystalline anisotropy and orbital moments", "method": {"name": "r²SCAN with spin–orbit coupling, in the projected form, by second variation, summed by tetrahedra, without the spins' canting", "program": "dft", "known_error": "On 20 ferromagnetic metals in our tests, given their measured structures and orders, it had the measured easy direction for 16 and the anisotropy constant within a factor of two for 10, but another order can reverse its sign. r²SCAN has no unique form for spins that can tilt. On 60 random magnets with small cells, in the DFT code but with smearing, older PAW data and coarser k-meshes, the spin–orbit part in its multicollinear form, which we trust less, differed from the projected form's by a median of 21%, and had the other sign for 6."}, "notes": ["In the calculated order, spins are opposed in all of the Mn–V1 pairs at 2.50 Å and in all of the Mn–V3 pairs at 2.50 Å. An element's sites are numbered as they come in the structure. The real crystal's pattern can be another.", "The anisotropy is for 0 K, and includes the dipolar energy. We haven't tested the orbital moments against measurements.", "The remaining notes are on the crystal's structure and ground state.", "r²SCAN puts the magnetic metals Cr, Fe and Co too low in energy beside many of their compounds, so one that has been made can seem unstable, most of all where that element is among its competing phases.", "r²SCAN can give a metal moments that are too large, or that the real one lacks, and can choose the wrong order."], "values": {"anisotropy_constant_MJ_per_m3": 0.088, "anisotropy_energy_meV_per_magnetic_atom": 0.011, "easy_axis": "[1 0 −0.16]", "hard_axis": "b", "direction_is_clear_of_the_k_point_error": true, "orbital_moments_μB": {"spins along [1 0 −0.16]": {"V1": -0.015, "V2": -0.006, "V3": -0.019, "V4": -0.002, "Mn": 0.009, "Fe": 0.031}, "spins along [0.30 0 1]": {"V1": -0.014, "V2": -0.007, "V3": -0.019, "V4": 0.002, "Mn": 0.01, "Fe": 0.03}}}, "structure": {"cell": {"a": 12.22, "b": 4.081, "c": 6.427, "beta": 121.09}, "sites": [["V", "4i", 0.0936, 0, 0.4534], ["V", "4i", 0.1808, 0, 0.9149], ["V", "4i", 0.3628, 0, 0.8143], ["V", "4i", 0.4525, 0, 0.2739], ["Mn", "4i", 0.2722, 0, 0.3656], ["Fe", "2a", 0, 0, 0]], "relaxed_in": "r²SCAN", "starting_structure": "a calculated one from the Alexandria database"}, "ground_state": {"method": "r²SCAN", "program": "dft", "energy_above_hull_meV_per_atom": 21, "magnetic_order": "ferrimagnetic", "kind_of_order_is_decided_in_this_method": false}, "notes_on_the_results": {"notes": ["Spin–orbit coupling is added to the collinear state by second variation. In r²SCAN the spin moments within atomic spheres are V1 0.78, V2 0.28, V3 0.97, V4 −0.27, Mn −1.29, Fe −1.50 μB. The magnetic atoms are taken to be those of V1, V3, Mn and Fe.", "The easiest direction is [1 0 −0.16]. Spins along [0.30 0 1] cost 0.0107 meV per magnetic atom more, and along b, the hardest, 0.0154. The barrier between the first two is K = 0.088 MJ/m³, to within about 0.005 from the k-points and how they are summed.", "In meV per magnetic atom, the energy along [0.30 0 1] less that along [1 0 −0.16] is made of +0.0062 from spin–orbit coupling in second variation with smearing, +0.0001 from removing the smearing and +0.0044 from the dipolar fields between the atoms (without a sample's shape). Half the change in each element's spin–orbit energy is V +0.0037, Mn +0.0024, Fe +0.0000. That splits what two elements cause together equally between them, and would add up to the first part if second order were exact.", "Orbital moments are means over a site's atoms, projected on orthogonalised (Löwdin) atomic orbitals, in second variation, and positive where parallel to the atom's spin.", "The dipolar part is summed over the spin density of the run without spin–orbit coupling. It leaves out each atom's field on itself, taking an atom to be all the points that lie nearest to it.", "In its projected form, r²SCAN sees the spin density only along the direction that is being tested, so a tilt of the spins away from that direction has no exchange field. Symmetry lets the spins cant when they lie along some of these directions. The projected form leaves out the energy of that canting, which can exceed the whole anisotropy, and reverse its sign.", "The finest k-mesh has 2,592 points. The directions' energies are summed on it by tetrahedra, which have no smearing but converge more slowly with the k-mesh. The density, the spin and orbital moments and the elements' shares have a Gaussian smearing of 0.1 eV. The PAW data and the cutoff, of 561 eV, are the defaults of the DFT code."]}, "run_times": {"this_property": ["r²SCAN single point (11 atoms, 324 k-points, spin-polarised): 41 s on 8 vCPUs (Intel Xeon).", "NumPy and SciPy, dipolar sum over the spin density: 6 s on 8 vCPUs (Intel Xeon).", "r²SCAN single point with force-theorem magnetic anisotropy, continued from the converged state (11 atoms, 324 k-points, 2,592-point k-mesh for the non-self-consistent bands, spin-polarised): 7.3 min on 8 vCPUs (Intel Xeon).", "Together these used 65 vCPU-minutes."]}}